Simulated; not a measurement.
{"material": "amorphous Ca₀.₆Al₀.₄O₁.₂ on 4H-SiC", "family": "amorphous insulators on GaN and silicon carbide", "design": {"channel": "4H-SiC", "host": "Ca", "guest": "Al", "share": 0.4, "nitrogen": 0}, "what": "band alignment of amorphous Ca₀.₆Al₀.₄O₁.₂ on 4H-SiC(0001)", "method": "The line-up is the mean of 10 stacks in r²SCAN, and the insulator's edges are the median of 6 vibrating cells in dielectric-dependent PBE0. All were quenched with the learned potential PET-MAD. The channel's edges are HSE06's, with spin–orbit coupling. The code is our DFT code, but for the channel's lattice and spin–orbit shift and the permittivity, which are VASP's. The interfaces are abrupt, with no interlayer. A stack has a gap if r²SCAN gives it over 0.3 eV at its one k-point. The others are averaged in, and the barriers are unsound if they are the majority. The optical permittivity is from r²SCAN in VASP.", "check_against_measurements": {"summary": "Barriers for holes were compared with 18 photoemission values from three groups, mostly of simple oxides on GaN. A change of insulator within one group's values was 0.63 eV off, against 1.03 eV for predicting no change, but among the metal oxides alone it was hardly better than predicting no change. Barriers for electrons failed the same check (1.6 eV off, no better than no change), and oxynitrides, the interface's own dipole and the other properties are unchecked.", "properties": {"barrier for holes": {"bar": "missed, with an error in a change of 0.63 eV, where 0.5 was allowed and predicting no change gives 1.03", "least_change_taken_as_resolved": "0.65 eV"}}, "failed": {"barrier for electrons": "an error in a change of 1.63 eV, against a bar of 0.50 and 1.60 for predicting no change"}}, "known_limit": "Against 12 measured cases on GaN and SiC, ten of this method's conduction edges were within about 0.8 eV, as often high as low. MgO's was about 3 eV too low, and that of an oxide of Al and Ti 1.5 eV too high. So a change in the barrier for electrons between insulators was no better than predicting none.", "caveats": ["By our own rule, a cell is partly crystallised if its cations' strongest Bragg peak is over half a perfect crystal's. Glassy ones have 0.15 to 0.4 of it, and some lie between.", "The hybrid's gaps of these glasses can miss those of real films by about 2 eV either way. Silica's is 9.9 eV against a measured 8.9 (Afanas'ev and Stesmans, 2000), and MgO's barriers on GaN are 2.3 eV for holes and 0.1 for electrons, against a measured 1.2 and 2.8 (Supardan and colleagues, 2019)."], "percent_of_stacks_with_a_gap": 100.0, "channel_gap_ev": 3.137, "values": {"electron_barrier_ev": 0.16, "hole_barrier_ev": 2.696, "insulator_gap_ev": 5.992}, "standard_errors_of_sampling": {"electron_barrier_ev": 0.163, "hole_barrier_ev": 0.184, "insulator_gap_ev": 0.122}, "partly_crystallised_but_counted_with_the_rest": {"stacks": "0 of 10", "cells_of_the_glass": "0 of 6"}, "definitions": "The barrier for holes is the channel's valence edge less the insulator's, and that for electrons is the insulator's conduction edge less the channel's. By our own rule, the glass's valence edge passes over one filled level for every 20 anions, which in oxides usually puts it 0.2 to 0.7 eV under the highest, and with nitrogen can put it further. Its conduction edge passes over up to as many empty levels that are spread over fewer than ten atoms.", "run_times": ["r²SCAN and HSE06 on the channel's crystal in our DFT code (8 atoms): 8 s on 16 vCPUs (Intel Xeon).", "melt, quench and vibrations of the glass with PET-MAD, 6 runs (121 atoms): 2,445 to 3,901 s each on 4 vCPUs (AMD EPYC).", "r²SCAN relaxation of the glass in our DFT code, 6 runs (121 atoms): 90 to 848 s each on 16 vCPUs (AMD EPYC).", "levels of the glass in our DFT code, once with HSE06 and twice with dielectric-dependent PBE0, 6 runs (121 atoms): 281 to 535 s each on 16 vCPUs (AMD EPYC, Intel Xeon).", "melt and quench of the insulator on the channel with PET-MAD, 10 runs (290 atoms): 707 to 3,096 s each on 16 vCPUs (AMD EPYC, Intel Xeon).", "r²SCAN relaxation of the stack in our DFT code, 10 runs (386 atoms): 170 to 411 s each on 16 vCPUs (AMD EPYC, Intel Xeon)."]}